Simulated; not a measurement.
{"formula": "SrCuAsSe3", "space_group": "P2_1/m", "property": "Bader charges", "method": {"name": "r²SCAN, with Bader's analysis of the density", "program": "our DFT code", "known_error": "In our tests on over 100 crystals, our DFT code's and VASP's mean charges of an element differed by 0.01 e in the median, and by about 0.3 e at most, in perchlorates, where our DFT code's match a calculation with all the electrons."}, "notes": ["Sites are numbered by element in the order of the structure's list, and are given only where an element's atoms differ by 0.05 e or more.", "A Bader charge is not an oxidation state: in a salt it's usually smaller, and in an alloy it also counts how the atoms share the space.", "Our own script averages the atoms' charges, and gives any maximum of the density on a bond between two like atoms of a non-metal or metalloid to those atoms.", "The remaining notes are on the crystal's structure and ground state.", "r²SCAN puts Cu's and Ag's filled d levels too high, so such a compound's gap is typically 0.6 to 1.1 eV too narrow, and can close."], "values": {"mean_charges_e": {"Sr": 1.5, "Cu": 0.29, "As": 0.72, "Se": -0.84}, "charges_of_unlike_sites_e": {"Se1": -0.87, "Se2": -0.72, "Se3": -0.92}, "mean_basin_volumes_Å3": {"Sr": 19.5, "Cu": 13.6, "As": 17.3, "Se": 30.8}}, "structure": {"cell": {"a": 8.336, "b": 3.995, "c": 8.845, "beta": 104.24}, "sites": [["Sr", "2e", 0.1885, 0.25, 0.2541], ["Cu", "2e", 0.0723, 0.25, 0.5815], ["As", "2e", 0.667, 0.25, 0.1427], ["Se", "2e", 0.1191, 0.25, 0.8739], ["Se", "2e", 0.5554, 0.25, 0.8424], ["Se", "2e", 0.7686, 0.25, 0.4728]], "relaxed_in": "r²SCAN", "starting_structure": "a calculated one from the Alexandria database"}, "ground_state": {"method": "r²SCAN", "program": "our DFT code", "energy_above_hull_meV_per_atom": 96, "magnetic_order": "none"}, "run_times": {"this_property": ["Our DFT code, r²SCAN single point with Bader charges (12 atoms, 336 k-points): 20 s on 16 vCPUs (AMD EPYC)."]}}